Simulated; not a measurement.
{"formula": "Rb2AgF5", "space_group": "P4/mmm", "property": "relaxed structure and formation energy", "method": {"name": "r²SCAN", "program": "dft", "known_error": "On oxides and halides in our tests, it missed measured formation enthalpies by 0.07 eV per atom and volumes by 1% on average. Its competing phases and elements may have used any of our builds. Put on one zero, their energies agreed within 0.13 meV per atom in nine of ten, but about one magnetic run in fifty ended in another state."}, "notes": ["A learned potential took the relaxation's first steps, and DFT finished it. No distortion of lower symmetry was looked for, except any that an order of spins or orbitals brings, so the crystal may be unstable against one.", "In our tests the cohesive energies of 22 transition metals missed by 0.4 eV per atom on average, and a compound carries its elements' errors in proportion.", "A label such as F1 counts that element's sites, in the structure's order.", "The formation energy is relative to bcc Rb, fcc Ag and F₂ molecules.", "Our list of phases has no other structure of this formula, so none was compared.", "Its gap is called direct or indirect in the zone of the magnetic cell, which is twice as large as the crystal's primitive cell and folds its bands.", "r²SCAN can choose the wrong magnetic order, or give one to a crystal that really has none."], "caution": "Some of these results are doubtful; see the notes after them.", "values": {"formation_energy_eV_per_atom": -2.153, "energy_above_hull_meV_per_atom": 18, "cohesive_energy_eV_per_atom": 3.25, "band_gap_eV": 0.51, "gap_is_direct": false, "least_direct_gap_eV": 0.53, "density_g_per_cm3": 3.89, "volume_Å3_per_atom": 19.92, "magnetic_order": "antiferromagnetic", "kind_of_order_is_decided_in_this_method": true, "net_moment_μB_per_formula_unit": 0.0, "dimensions_of_bonding": 3, "is_polar": false, "nearest_neighbours_Å": {"Ag–F": 2.05, "Rb–F": 3.01}, "neighbours": {"Rb": "10 F (8 at 3.01 and 2 at 3.12 Å)", "Ag": "6 F (2 at 2.05 and 4 at 2.06 Å) [AgF₆ octahedron]", "F1": "2 Ag at 2.05 Å (180° apart) and 4 Rb at 3.12 Å", "F2": "1 Ag at 2.06 Å and 4 Rb at 3.01 Å"}, "shortest_distances_of_other_pairs_Å": {"Rb–Ag": 3.73}, "lowest_mixture_of_other_formulas": [{"formula": "Rb3AgF6", "space_group": "P2_1/c", "share_of_atoms": 0.625, "formation_energy_eV_per_atom": -2.321, "structure_is_from": "Alexandria"}, {"formula": "RbAgF4", "space_group": "P2_1/c", "share_of_atoms": 0.375, "formation_energy_eV_per_atom": -1.921, "structure_is_by_analogy": true}], "energy_above_that_mixture_meV_per_atom": 18}, "structure": {"cell": {"a": 6.241, "c": 4.093}, "sites": [["Rb", "2e", 0, 0.5, 0.5], ["Ag", "1a", 0, 0, 0], ["F", "1b", 0, 0, 0.5], ["F", "4j", 0.2331, 0.2331, 0]], "relaxed_in": "r²SCAN", "before_relaxation": {"source": "a calculated one from the Alexandria database", "space_group": "P4/mmm", "cell": {"a": 6.276, "c": 4.298}, "sites": [["Rb", "2e", 0, 0.5, 0.5], ["Ag", "1a", 0, 0, 0], ["F", "1b", 0, 0, 0.5], ["F", "4j", 0.2333, 0.2333, 0]]}}, "notes_on_the_results": {"notes": ["The hull is built from a list of measured and predicted phases of these elements, in the same method. Most of those were relaxed by a learned potential and then loosely by DFT, which in a few left the potential's cell as it was. Where a further search of such a phase's structure and magnetic order ended lower and lowers the hull, that result counts.", "Through its 6 F, Ag shares corners with 2 Ag (Ag–F–Ag 180°). That count leaves out Rb.", "Without a U, the gap in r²SCAN of a compound with moments on an open d shell can be several times too narrow."]}, "run_times": {"relaxation_and_ground_state": ["The learned potential PET-MAD, first guess at the structure, which DFT may not use (8 atoms): 12 s on 4 vCPUs (AMD EPYC).", "r²SCAN single point, 22 runs: from 3 s (8 atoms, 175 k-points, light settings) to 37 s (16 atoms, 64 k-points, spin-polarised, light settings) on 4 vCPUs, summing to 4.2 min.", "r²SCAN relaxation, 5 runs (spin-polarised): from 19 s (16 atoms, 4×4×4 k-mesh, 5 steps) to 39 s (8 atoms, 540 k-points, 6 steps) on 4 vCPUs, summing to 2.5 min.", "r²SCAN single point (8 atoms, 54 k-points, spin-polarised): 10 s on 4 vCPUs (Intel Xeon 6975P-C).", "r²SCAN relaxation (8 atoms, 216 k-points, spin-polarised, 5 steps): 9 s on 16 vCPUs (Intel Xeon 6975P-C).", "r²SCAN single point with band energies, 3 runs (16 atoms, 5×5×5 k-mesh, spin-polarised): from 13 s (bands at 10 k-points) to 63 s (bands at 62 k-points) on 4 vCPUs (Intel Xeon), summing to 1.9 min.", "Together these used 39 vCPU-minutes."]}}